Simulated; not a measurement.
{"formula": "BiI3", "space_group": "P-31m", "property": "band gap", "method": {"name": "HSE06, without phonons or spin–orbit coupling, but for the values that name the coupling", "program": "dft", "known_error": "In our tests on 56 compounds of Tl, Pb or Bi, HSE06 without spin–orbit coupling missed the measured gap by 0.5 eV on average, and was usually too wide."}, "notes": ["The change that spin–orbit coupling makes to the gap is from HSE06 made self-consistent with it.", "The gap with the coupling is the one to compare with measurement.", "In our tests on 16 gaps under 4 eV, HSE06 with the coupling was 0.2 eV narrower than measured on average, and it can be 1 eV narrower in an ionic crystal."], "structure": {"cell": {"a": 7.532, "c": 7.001}, "sites": [["Bi", "2c", "1/3", "2/3", 0], ["I", "6k", 0.3336, 0, 0.2572]], "relaxed_in": "r²SCAN+rVV10", "starting_structure": "a calculated one from the Materials Project"}, "values": {"band_gap_eV": 2.88, "gap_type": "direct", "valence_top_at": "A", "conduction_bottom_at": "A", "least_direct_gap_eV": 2.88, "band_gap_with_spin_orbit_eV": 1.53, "least_direct_gap_with_spin_orbit_eV": 1.53}, "measured": ["Measured on BiI3 (R-3): band gap 1.67 eV.", "Measured on BiI3 (layered rhombohedral): band gap 1.67 eV (indirect).", "Measured on BiI3 (R-3): optical gap 1.68 eV (UV-Vis).", "Measured on BiI3 (R-3): smallest direct gap 1.96 eV (single crystal, spectroscopic ellipsometry)."], "ground_state": {"method": "r²SCAN+rVV10", "program": "dft", "energy_above_hull_meV_per_atom": 0, "band_gap_eV": 2.55, "band_gap_with_spin_orbit_eV": 1.26, "magnetic_order": "none"}, "run_times": {"this_property": ["HSE06 single point with band energies, 2 runs (8 atoms): 19 s (12 k-points, bands at 1 k-point) and 27 s (36 k-points, bands at 2 k-points) on 16 vCPUs (AMD EPYC).", "HSE06+SOC single point with band energies (8 atoms, 12 k-points, bands at 1 k-point): 88 s on 16 vCPUs (AMD EPYC).", "Together these used 36 vCPU-minutes."]}}